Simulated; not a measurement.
{"formula": "Sr2Pt6SiAs", "space_group": "R-3m", "property": "optical response and colour of a metal", "method": {"name": "r²SCAN", "program": "dft", "known_error": "In our tests on 21 metals, its reflectance near 633 nm missed the measured one by 4 percentage points in the median, but by 19 to 28 in copper, TiN and AuAl₂, and in an earlier test by 38 in VN."}, "notes": ["The spectrum is that of independent particles, without local fields or spin–orbit coupling. The free electrons' damping isn't calculated, but taken as 0.1 eV. The transitions between bands are smeared by 0.1 eV, and their lifetimes, which would smooth peaks and dips, are left out.", "A reflectance is a flat surface's at normal incidence, and the colour is that of its mirror reflection in daylight. They and ε are means over polarisations. The film is free-standing and has that mean ε, and the sunlight is AM1.5G. The sphere is far smaller than the wavelength, and a value for a range is a mean over photon energy.", "The lowest plasmon is taken as the first energy at which ε₁ rises through zero with an ε₂ under 2, or under 5 if that zero is sharp. The strongest peak of energy loss can lie far higher. Over 8 eV ε₁ often grazes zero, so the plasmon can be many eV wide, and another zero could have counted. Its energy hasn't been tested against measurement."], "values": {"unscreened_plasma_energy_of_free_electrons_eV": 3.67, "least_unscreened_plasma_energy_over_polarisations_eV": 2.39, "polarisation_of_plasmon_and_onset": "across c", "lowest_plasmon_eV": 11.42, "interband_onset_eV": null, "reflectance_percent": {"450 nm": 48, "550 nm": 47, "633 nm": 49, "650 nm": 49}, "permittivity_at_633_nm": {"ε1": 2.1, "ε2": 17}, "interband_ε2": {"0.5 eV": 59, "0.75 eV": 43, "1 eV": 22, "1.25 eV": 13, "1.5 eV": 14, "2 eV": 16, "3 eV": 12, "5 eV": 4.9}, "colour_CIELAB": {"L*": 75, "a*": 0, "b*": 0, "C*": 0}, "sunlight_absorbed_by_an_opaque_piece_percent": 46, "daylight_through_a_10_nm_film_percent": 29, "width_of_hyperbolic_range_eV": 0.0, "absorption_of_a_small_sphere_in_water_um2_per_um3": {"400 to 700 nm": 18, "700 to 1350 nm": 6.6}, "mean_interband_ε2_from_800_to_2500_nm": 27}, "structure": {"cell": {"a": 6.684, "c": 15.896}, "sites": [["Sr", "6c", 0, 0, 0.2881], ["Pt", "18h", 0.1354, 0.8646, 0.1141], ["Si", "3a", 0, 0, 0], ["As", "3b", 0, 0, 0.5]], "relaxed_in": "r²SCAN", "starting_structure": "a calculated one from the Alexandria database"}, "ground_state": {"method": "r²SCAN", "program": "dft", "energy_above_hull_meV_per_atom": 84, "magnetic_order": "none"}, "notes_on_the_results": {"notes": ["The free electrons' plasma energy is 3.67 eV (4.2 across c and 2.4 along c). The plasmon is given for light polarised across c, where the crystal conducts best. That polarisation's ε₁ first rises through zero at 1.96 eV, but with an ε₂ of 14 that is too damped to count as a plasmon. The lowest zero that is sharp, or has little loss, is the plasmon at 11.42 eV.", "Up to 8 eV, the mean ε₂ of the transitions between bands has a local peak of 17 at 1.9 eV. For light polarised across c, the ε₂ of the transitions between bands is already over 1 at 0.3 eV, the lowest energy that is looked at, so no onset is given. A clear window, in which it stays under 1 just above the plasmon, is looked for only where the plasmon lies under 5 eV.", "At 633 nm, depending on the polarisation, it reflects 48% across c and 51% along c, a contrast of 2 points by the unrounded values.", "Between 0.5 and 5 eV, a small sphere of it in water absorbs with its most prominent peak at 4.40 eV, where its cross-section for each volume is 65 μm² per μm³ and ε is −0.26 + 4.8i for the polarisation that absorbs most. The sphere's plasmon needs ε₁ near −3.5 and a small ε₂.", "From 0.80 eV to 1.95 eV, ε₁ is negative for one polarisation and positive for another, and that is the widest of several such stretches. But to count as hyperbolic it has to be larger in size than ε₂ in both, and no such range is 0.05 eV wide. Within that stretch it comes nearest at 1.12 eV, where ε is −20 + 21i across c and 8.2 + 7.8i along c."]}, "run_times": {"this_property": ["r²SCAN single point with independent-particle optics (10 atoms, 7×7×7 k-mesh, 174 bands, k·p interpolation between the k-points): 2.0 min on 4 vCPUs (Intel Xeon)."]}}